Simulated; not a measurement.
{"formula": "DyNbO4", "space_group": "I4_1/a", "property": "point defect", "of": {"defect": "interstitial Nb"}, "method": {"name": "HSE06 supercell at one k-point, with the atoms held where r²SCAN left them after a search in PBEsol, and corrected for its size", "program": "VASP 6.6.1, with our DFT code for the band gap and the permittivities, and pydefect 0.10.1 for the correction"}, "notes": ["Charges from +5 to −1 were calculated, in a supercell of 60 atoms whose images lie 9.9 Å apart. There, at one mean-value k-point, away from Γ, VASP relaxed 19 defect structures with PBEsol, and then, with r²SCAN, the best at each charge that the defect held. A relaxation stops, often at its first step in the second functional, once it is predicted to gain under 4 meV more in the first or 8 meV in the second, and that gain is counted. One that runs out of steps may have up to 50 meV left. The size correction (after Kumagai and Oba) uses a static permittivity of 14 to 21 by axis.", "Each charge's spin was chosen at a k-point that splits degenerate levels, and in PBEsol unless another came close there, so a higher one may be the true one. Only its likeliest places were calculated, so a lower one may have been missed. Only the nearest neighbours are listed, so longer bonds may be left out.", "The remaining notes are on the crystal's structure and ground state.", "Dy is calculated as trivalent, with its 4f electrons held in the core, so their moment and levels are left out. Its PAW file is pslibrary's, regenerated with an added f projector that was set by agreement with VASP.", "The gap in r²SCAN is usually too narrow, but the 4f levels that are left out, above all Pr's and Tb's, can really lie inside a wide gap, and make the real one narrower still."], "caution": "Some of these results are doubtful; see the notes after them.", "structure": {"origin_choice": 2, "cell": {"a": 5.191, "c": 10.965}, "sites": [["Dy", "4a", 0, 0.25, 0.125], ["Nb", "4b", 0, 0.25, 0.625], ["O", "16f", 0.1778, 0.0003, 0.2852]], "relaxed_in": "r²SCAN", "starting_structure": "a calculated one from the Materials Project"}, "values": {"host_band_gap_eV": 5.46, "stable_charges": [5, 3, 2, 1, 0, -1], "further_charges_may_be_stable": true, "transition_levels": [{"charges": "+5/+3", "above_valence_band_eV": 2.86, "below_conduction_band_eV": 2.6}, {"charges": "+3/+2", "above_valence_band_eV": 3.19, "below_conduction_band_eV": 2.27}, {"charges": "+2/+1", "above_valence_band_eV": 3.3, "below_conduction_band_eV": 2.16}, {"charges": "+1/0", "above_valence_band_eV": 4.29, "below_conduction_band_eV": 1.17}, {"charges": "0/-1", "above_valence_band_eV": 4.52, "below_conduction_band_eV": 0.94}]}, "ground_state": {"method": "r²SCAN", "program": "our DFT code", "energy_above_hull_meV_per_atom": 0, "magnetic_order_without_4f_moments": "none"}, "notes_on_the_results": {"notes": ["VASP then ran HSE06 on seven of the defect's structures and on the perfect cell, with the atoms held. Those are the states that were stable in r²SCAN or might become so, with any other spin that lay lowest in PBEsol but that neither of the two could hold, and the hybrid hasn't tested any other charge. The valence-band top is the perfect cell's highest level, moved by r²SCAN's step from its k-point to the true top, and the gap of 5.5 eV is HSE06's by our DFT code. The 4f electrons of Dy are held in the core, so any band edge, level or trapping that they would bring is left out.", "As the Fermi level rises through the gap, the defect's charge goes from +5 to +3, then +2, then +1, then 0, then −1. (+5/+3) lies 2.86 eV above the valence-band top and 2.60 eV below the conduction-band bottom. It takes more than one electron at once, but there the charge +4 lies 0.07 eV higher, so near that a negative U isn't shown. (+3/+2) lies 3.19 eV above the valence-band top and 2.27 eV below the conduction-band bottom. (+2/+1) lies 3.30 eV above the valence-band top and 2.16 eV below the conduction-band bottom. (+1/0) lies 4.29 eV above the valence-band top and 1.17 eV below the conduction-band bottom. (0/−1) lies 4.52 eV above the valence-band top and 0.94 eV below the conduction-band bottom.", "Counting from the valence-band top, the study from r²SCAN's energies, in the same gap, has (+5/+4) at 2.90 eV; (+4/+3) at 2.94 eV; (+3/+2) at 3.13 eV; (+2/+1) at 3.28 eV; (+1/0) at 4.19 eV; (0/−1) at 4.51 eV.", "At a charge of +3, it has 6 O at 2.02 to 2.11 Å. At a charge of +2, with one unpaired electron and 79% of the atoms' spin on two Nb, it has 6 O at 2.02 to 2.16 Å. At a charge of +1, it has 6 O at 2.04 to 2.27 Å. At a charge of +5, it has 6 O at 1.85 to 2.16 Å, and one Nb atom has moved 1.5 Å away from it. At a charge of 0, with one unpaired electron and 86% of the atoms' spin on three Nb, it has 6 O at 2.13 to 2.21 Å and 1 Nb at 2.57 Å.", "Where Nb has a partly filled d or f shell, its levels are less sure, since its structures and spins come from semilocal functionals, and a hybrid too can misplace such a shell. At a charge of +5 the correction for the cell's size is 2.9 eV. It takes the charge as a point, and hasn't been tested here at so high a charge, so what rests on that state is less sure than usual.", "The charges +2 and 0 are stable by 0.11 eV at most, which is within this method's error, so they may not all be stable. In such a compound of Nb, HSE06's gap may be too wide as well as too narrow, and the levels' depths err with it.", "Another form of this crystal is 3 meV per atom lower, so this one may be unstable to a distortion that this supercell can't hold."], "on_the_method": {"known_error": "This sort of defect wasn't checked systematically, but donors' levels deeper than 0.1 eV were 0.3 eV from measured ones on average, and anion vacancies' 0.5 eV."}}, "run_times": {"this_property": ["Our DFT code, r²SCAN single point (12 atoms, 75 k-points): 5 s on 4 vCPUs (Intel Xeon).", "Our DFT code, HSE06 single point with band energies (12 atoms, 32 k-points, bands at 3 k-points): 28 s on 16 vCPUs (AMD EPYC).", "Our DFT code, r²SCAN single point with band energies (12 atoms, 128 k-points, bands at 4 k-points): 5 s on 4 vCPUs (Intel Xeon).", "Our DFT code, r²SCAN DFPT Γ-point phonons, permittivity and Born charges with their ground state (12 atoms, 75 k-points): 5.8 min on 4 vCPUs (Intel Xeon 6975P-C).", "pydefect, finite-size charge corrections, 29 runs: 1 to 3 s each on 4 vCPUs (AMD EPYC), summing to 58 s.", "Its runs, timed or not, include those on the perfect crystal, and the semilocal search for the defect's structures."]}}